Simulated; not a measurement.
{"molecule": "InCp3", "what": "The cross section and rate for the ionisation of tris(cyclopentadienyl)indium by electrons, with its polarisability, in the gas", "formula": "C15H15In", "ligands": {"Cp": "cyclopentadienyl"}, "about": "Each species is calculated as one molecule in vacuum, in its lowest form found. Molecules are chosen to fill series, and some have never been made.", "series": ["The ions of MCp3, in the gas", "The ions of InX3, in the gas", "The ions of InCp₃₋ₙMeₙ, in the gas", "The ions of InCp₃₋ₙClₙ, in the gas"], "method": {"structure": "The lowest form found of the neutral, a singlet, from starts that the learned potential OrbMol-v2 proposed. It was relaxed in ωB97X-D3(BJ), in PySCF.", "cross_section": "The binary-encounter-Bethe (BEB) model of Kim and Rudd (Phys. Rev. A 50, 3954), a formula with no fitted constant, on the binding and kinetic energies of Hartree–Fock orbitals from PySCF 2.15.1. Those are in def2-TZVP. The level with the largest share (92%) of the orbital that ωB97X-D3(BJ)'s ion lacks is moved to ωB97M-V's vertical ionisation energy, as is any that lies above that, and the others keep Hartree–Fock's energies, which are often too deep. The rates depend strongly on those levels, so they're rougher than the peak. It's the total over all the ions that a collision gives, but leaves out excitation followed by autoionisation. Orbitals of like energies are listed together. Atoms beyond Ne have that basis uncontracted, and SBKJC core potentials, after Huo and Kim (Chem. Phys. Lett. 319, 576). Ionisation from those cores is left out.", "on_G₀W₀'s_levels": "The same sum, on ωB97X-D3(BJ)'s orbitals in that basis, with their binding energies from PySCF's G₀W₀ (density-fitted, by analytic continuation), and with no level moved. Each estimates a band of the photoelectron spectrum, without spin–orbit coupling, though beyond about 20 eV a real band often breaks up into satellites. Levels that DFT puts deeper than 40 eV only keep DFT's energies, and are marked so. A level's make-up is Löwdin's, in the free atoms' orbitals.", "dipole_and_polarisability": "ωB97M-V without its VV10 term, in PySCF, with all electrons in x2c-TZVPPall and diffuse functions. The polarisability is the electronic part alone, from the dipole in small static fields."}, "checks_against_measurements": ["On 13 measured peak cross sections of main-group molecules (etchants, CO2 and halides of Si, Ga, Ge and Sn), BEB on Hartree–Fock's levels is off by a mean of 1.54 Å² (20.6%), and it misses the limits that were set beforehand (20% in values, 50% in their differences, and 85% of those with the right sign). Its mean signed error is -9.8%, and its largest is 3.71 Å². Its differences between related molecules are 38% off, and 10 of the 11 that are clearly not zero have the right sign. On those 13, BEB on G₀W₀'s levels is off by 22.7%, and misses the limits too. On 7 more (alcohols, oxides of nitrogen and C2H2), which are too few to judge, the two are off by 12.5% and 20.6%, or 16.1% and 19.5% with a rough value for SiMe4.", "The rates, and the cross sections away from the peak, aren't checked.", "On 240 measured photoelectron bands up to 20 eV, of 50 small closed-shell molecules with no metal (matched in order), G₀W₀ is off by a mean of 0.24 eV (1.6%) and at most 1.0 eV, which passes the limit of 3% that was set beforehand. On 58 measured first bands of closed shells, many with heavy atoms, G₀W₀ is off by a mean of 0.15 eV (1.3%) and at most 0.5 eV, which passes the limit of 3% that was set beforehand. Radicals' aren't checked.", "On 16 measured polarisabilities (of hydrides, halides, three metallocenes and OsO4), ωB97M-V is off by a mean of 0.31 Å³ (3.6%), which passes the limit of 6% that was set beforehand, as do its trends. It had no case like this one, so this counts as unchecked."], "vertical_ionisation_energy_eV": {"ωB97M-V": 8.01, "PBE0-D3(BJ)": 7.67, "r²SCAN-D4": 7.47, "B2GP-PLYP-D3(BJ)": 7.93}, "Hartree–Fock_orbitals_[binding_eV,kinetic_eV,electrons]": [[8.1, 30.3, 4, "moved to the ionisation energy"], [8.5, 30.6, 4], [9.2, 26.1, 2], [9.6, 28.8, 2], [13.6, 29.4, 4], [14.2, 36.3, 10], [14.5, 35.5, 4], [15.0, 33.4, 10], [16.1, 22.9, 2], [19.0, 26.0, 6], [20.0, 35.8, 12], [25.8, 46.3, 10], [26.1, 41.2, 2], [28.4, 115.3, 10], [31.6, 39.3, 6], [97.7, 89.6, 6], [144.9, 59.7, 2], [305.6, 435.9, 30]], "BEB_cross_section_Å²": {"10 eV": 1.76, "12 eV": 4.14, "15 eV": 7.52, "20 eV": 14.7, "30 eV": 25.6, "50 eV": 34.8, "70 eV": 36.7, "100 eV": 35.6, "200 eV": 28.3, "500 eV": 16.7, "1000 eV": 10.1}, "its_peak": {"eV": 73, "Å²": 36.7}, "BEB_rate_coefficient_for_Maxwellian_electrons_m³_per_s": {"kT = 2 eV": {"value": 2e-15, "with_the_methods'_highest_and_lowest_ionisation_energies": [2e-15, 2.5e-15]}, "kT = 3 eV": {"value": 1.2e-14, "with_the_methods'_highest_and_lowest_ionisation_energies": [1.2e-14, 1.4e-14]}, "kT = 5 eV": {"value": 6.1e-14, "with_the_methods'_highest_and_lowest_ionisation_energies": [6.1e-14, 6.6e-14]}, "kT = 10 eV": {"value": 2.7e-13, "with_the_methods'_highest_and_lowest_ionisation_energies": [2.7e-13, 2.9e-13]}}, "on_G₀W₀'s_levels": {"G₀W₀_levels_[binding_eV,kinetic_eV,electrons,make-up]": [[8.1, 32.6, 4, "98% C 2p"], [8.3, 32.6, 4, "94% C 2p"], [9.0, 27.9, 2, "88% C 2p"], [9.4, 30.5, 2, "84% C 2p"], [12.4, 33.5, 4, "82% C 2p"], [12.8, 36.7, 12, "78% C 2p"], [13.2, 35.4, 2, "73% C 2p, 24% H 1s"], [13.5, 30.7, 4, "81% C 2p"], [13.5, 35.6, 6, "71% C 2p, 26% H 1s"], [14.5, 23.8, 2, "74% C 2p"], [17.1, 26.5, 6, "58% C 2p, 29% H 1s"], [17.7, 36.7, 12, "48% C 2p, 25% C 2s"], [22.0, 49.8, 8, "50% C 2s, 27% C 2p"], [22.2, 44.0, 4, "54% C 2s, 29% C 2p"], [24.2, 111.4, 10, "89% In 4d"], [26.5, 39.8, 6, "62% C 2s, 23% C 2p"], [85.5, 89.8, 6, "100% In 4p", "DFT's"], [128.6, 60.5, 2, "98% In 4s", "DFT's"], [279.6, 435.4, 30, "99% C 1s", "DFT's"]], "BEB_cross_section_Å²": {"10 eV": 1.83, "12 eV": 4.17, "15 eV": 8.93, "20 eV": 17.6, "30 eV": 30.1, "50 eV": 40.1, "70 eV": 41.8, "100 eV": 40.3, "200 eV": 31.8, "500 eV": 18.6, "1000 eV": 11.3}, "its_peak": {"eV": 70, "Å²": 41.8}, "BEB_rate_coefficient_for_Maxwellian_electrons_m³_per_s": {"kT = 2 eV": 2.2e-15, "kT = 3 eV": 1.3e-14, "kT = 5 eV": 7e-14, "kT = 10 eV": 3.2e-13}, "agreement": "Its first level, at 8.04 eV, is within 1% of ωB97M-V's vertical ionisation energy. Its peak is 14% above that on Hartree–Fock's levels, and its rate at kT = 3 eV is 12% above theirs."}, "in_ωB97M-V": {"dipole_moment_D": 0.06, "mean_polarisability_Å³": 30.4}, "atoms_in_ωB97X-D3(BJ)_Å": "In 0.000 0.000 0.000; C -0.235 0.780 2.932; C 0.035 1.602 1.826; C -1.178 1.648 1.007; C -2.160 0.854 1.686; C -1.576 0.332 2.845; H 0.477 0.522 3.719; H 0.925 2.211 1.655; H -1.370 2.386 0.226; H -3.182 0.691 1.342; H -2.063 -0.344 3.551; C 1.234 -2.051 0.976; C 1.884 -2.581 -0.132; C 0.905 -2.989 -1.088; C -0.360 -2.717 -0.586; C -0.206 -2.087 0.713; H 1.686 -1.706 1.908; H 2.966 -2.654 -0.259; H 1.121 -3.422 -2.067; H -1.316 -2.932 -1.068; H -0.969 -2.065 1.495; C -0.636 1.808 -2.524; C 0.395 2.632 -1.983; C 1.463 1.829 -1.599; C 1.115 0.452 -1.870; C -0.214 0.482 -2.488; H -1.603 2.157 -2.891; H 0.340 3.716 -1.863; H 2.407 2.162 -1.164; H 1.826 -0.370 -1.993; H -0.728 -0.390 -2.896", "run_times": ["ωB97X-D3(BJ) relaxations of a neutral species, with its vibrations, and its single points in four functionals and with spin–orbit coupling, and its ions at that structure, its Hartree–Fock orbitals and its dipole in small fields, in PySCF (31 atoms): 2,349 s on 32 vCPUs (AMD EPYC).", "ωB97X-D3(BJ) single points of a neutral and its cation, with the neutral's Hartree–Fock orbitals and G0W0 levels, in PySCF (31 atoms): 1,213 s on 32 vCPUs (AMD EPYC)."]}